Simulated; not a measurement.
{"material": "amorphous SiO₂/largely crystalline HfO₂ with an oxide layer of 75% In and 25% Ge", "family": "dipole layers between amorphous silica and largely crystalline hafnia", "design": {"dopant": "Ge", "codopant": "In", "share": 75}, "added_cations_1e14_per_cm2": {"Ge": 1.81, "In": 5.44}, "method": "Learned potentials made this structure. NEP89 quenched the two films, and PET-MAD relaxed them, and then, with every mass set to 25 u, melted the middle of the stack at 5000 K, held it at 3200 K for 4.5 ps, cooled it to 1400 K in 9 ps and then to 100 K, and relaxed it. r²SCAN at 500 eV (PAW, Γ point, dipole correction) then relaxed it for up to 12 steps, towards 0.12 eV/Å. Atoms tagged 0 stayed where the potentials put them, and those tagged 2 moved as one body. The undoped stacks' and crystalline oxides' values were calculated beforehand in the DFT code, with the same PAW files. A threshold shift is the vacuum step of a blank, which is the same stack with a layer of HfO₂, less this stack's.", "check_against_measurements": "This method missed its check: for six elements, differences between mean shifts were 0.32 V off, where 0.25 was allowed and predicting no change gives 0.44. That supports a large change's direction, and not its size. The other quantities are unchecked. No measured shift was compared for Ge. No measured shift was compared for In.", "limits": "There is no silicon channel, gate metal or fixed charge, and the layer was put at the interface by hand. The potentials have no explicit long-range electrostatics. PET-MAD's energies favour large dipoles more than r²SCAN's do, so it probably exaggerates differences between layers. The slab's free faces can set its gap. The melt's height is fixed by an assumed volume for each oxide, which the added thickness mostly repeats.", "note": "This is one small glass. Its step scatters from glass to glass by 0.6 to 1.2 V, depending on the layer, so only the mean of many is a prediction. A state's shares are as the DFT code divides it among the atoms, and another division would give other shares.", "zero_of_the_shifts": "The blank only adds HfO₂ to HfO₂, which should shift nothing, yet its vacuum step lies 0.26 ± 0.05 V from that of the stack with no layer, for an unknown cause. So the zero of these shifts is unsure by about that much, and those from the blank were mostly more negative than the measured ones. This layer's mean shift is negative from the blank and positive from the stack with no layer, so the calculation doesn't show which way it moves a threshold.", "threshold_shift_of_all_cells_V": {"mean": -0.143, "standard_error": 0.076, "cells": 127, "mean_from_the_stack_with_no_layer": 0.118}, "r2SCAN": {"vacuum_step_hafnia_less_silica_eV": -1.39, "slab_gap_eV": 3.395, "highest_filled_state_shares": {"O": 0.94, "Si": 0.0, "Hf": 0.03, "In": 0.03, "Ge": 0.0}, "lowest_empty_state_shares": {"O": 0.54, "Si": 0.05, "Hf": 0.05, "In": 0.31, "Ge": 0.05}, "threshold_shift_V": -0.613, "largest_force_left_eV_per_angstrom": 0.079, "dopants": {"Ge": {"effective_coordination_number": 3.98, "oxygen_bond_angstrom": 1.766, "share_of_its_oxygens_on_Si": 0.29, "share_of_its_oxygens_on_Hf": 0.43}, "In": {"effective_coordination_number": 4.8, "oxygen_bond_angstrom": 2.127, "share_of_its_oxygens_on_Si": 0.33, "share_of_its_oxygens_on_Hf": 0.67}}, "Si_O_Si_bridges": 41, "oxygens_on_one_Si": 14, "O_O_bonds": 0}, "structure_from_the_learned_potentials": {"cell_angstrom": [10.5, 10.5, 30.0], "elements": "O O Si O Si Si Si O O O O Si O O O O O O O Si O Si O Si O Si Si O O Si O Si O O O O O Si O O Si O Si Si O O Si O O O O Si Si O O O Si O Si O O O O O O O O Si O Si Si O Hf O O Hf O Hf O O Hf O Hf O O O O O Hf Hf O O Hf O O O O Hf O O Hf O O O O O O O Hf Hf O O O O Hf O Hf O Hf Hf O O Hf Hf Hf O O Hf O O Hf O Hf O O O O Hf O Hf O O O O O O O O In O O In O O O O In O In In Ge Ge O O In", "tags": "011100011011011010010101011011011011110001000101111110110001100010011101221111111222212112211211212112111122122121222221122211212222211122112121111111111111111111111", "positions_angstrom": [[1.367, 3.552, 9.406], [4.92, 7.722, 13.073], [6.804, 5.004, 9.961], [3.278, 1.745, 13.89], [2.68, 0.043, 7.611], [1.785, 3.06, 7.91], [7.221, 2.867, 6.295], [2.352, 8.189, 16.304], [7.256, 1.299, 11.122], [1.906, 1.447, 7.843], [0.935, 9.933, 15.062], [1.761, 8.54, 14.874], [5.672, 4.278, 8.998], [5.7, 7.945, 16.728], [6.881, 9.079, 11.747], [3.459, 10.0, 8.957], [9.77, 6.445, 11.994], [0.466, 3.497, 6.984], [2.461, 7.602, 8.936], [8.22, 2.542, 11.564], [6.526, 1.433, 5.893], [8.135, 9.654, 15.095], [8.234, 2.994, 7.647], [7.609, 10.229, 10.853], [9.153, 5.465, 6.917], [3.376, 7.784, 12.544], [4.486, 1.638, 15.015], [6.089, 9.77, 7.127], [0.615, 1.7, 13.845], [0.138, 0.166, 13.867], [8.081, 5.749, 9.235], [0.272, 10.262, 10.929], [9.769, 2.768, 11.084], [5.876, 3.805, 6.508], [1.101, 1.118, 10.588], [7.191, 7.112, 13.8], [6.36, 6.004, 11.134], [0.88, 2.718, 10.785], [10.291, 7.312, 8.23], [7.688, 7.738, 7.705], [4.943, 3.433, 7.818], [9.184, 10.34, 11.054], [8.811, 6.591, 8.038], [9.366, 3.856, 6.765], [3.839, 0.305, 6.463], [3.594, 8.446, 11.085], [5.399, 0.698, 6.86], [1.747, 3.214, 12.116], [7.587, 2.54, 15.926], [2.767, 8.783, 13.652], [9.037, 5.687, 16.248], [6.399, 8.38, 13.136], [7.144, 2.948, 14.438], [5.242, 8.067, 8.917], [7.515, 3.862, 10.947], [7.552, 9.995, 16.588], [3.756, 8.474, 9.489], [8.5, 3.417, 5.375], [6.584, 8.789, 8.295], [1.972, 3.54, 15.034], [6.771, 9.506, 14.232], [1.533, 9.385, 7.314], [3.312, 3.668, 7.608], [7.314, 9.8, 9.344], [6.982, 4.581, 14.264], [0.505, 9.265, 9.707], [5.182, 1.82, 8.05], [6.981, 8.711, 17.432], [8.179, 2.666, 13.182], [1.938, 2.621, 13.651], [1.046, 8.33, 8.493], [0.59, 9.901, 12.494], [8.41, 9.661, 23.091], [4.912, 0.596, 24.618], [8.582, 6.966, 20.747], [10.4, 7.811, 20.413], [1.336, 9.354, 20.909], [3.191, 4.738, 16.36], [8.016, 9.574, 20.933], [4.755, 7.012, 20.655], [10.052, 2.636, 20.551], [10.157, 5.529, 22.809], [1.405, 4.41, 23.094], [3.16, 0.273, 22.806], [3.158, 5.52, 22.8], [8.189, 7.699, 17.758], [10.16, 0.278, 22.798], [10.492, 4.821, 13.902], [9.93, 7.386, 16.881], [6.659, 6.996, 24.191], [1.407, 0.595, 24.619], [1.673, 6.807, 20.373], [6.634, 0.492, 20.058], [1.405, 3.037, 24.569], [2.96, 5.997, 18.119], [2.294, 3.449, 18.142], [4.904, 3.038, 24.573], [8.584, 2.281, 17.692], [3.157, 2.994, 22.613], [1.076, 5.451, 16.676], [5.467, 2.887, 18.142], [8.406, 5.848, 24.625], [9.11, 8.419, 15.42], [2.356, 0.538, 17.399], [0.059, 8.756, 18.6], [7.32, 3.787, 18.419], [10.158, 8.251, 22.612], [6.658, 8.25, 22.608], [6.735, 7.927, 20.579], [10.159, 6.999, 24.197], [4.909, 5.847, 24.614], [6.776, 1.325, 18.183], [10.16, 3.002, 22.611], [8.66, 4.221, 21.019], [3.16, 6.993, 24.187], [3.159, 8.246, 22.604], [10.16, 1.745, 24.192], [6.66, 0.277, 22.801], [6.66, 1.743, 24.196], [1.357, 5.113, 18.996], [8.447, 1.594, 20.062], [8.41, 0.595, 24.619], [1.409, 9.66, 23.09], [3.159, 1.743, 24.197], [8.418, 5.269, 19.39], [4.616, 3.944, 19.774], [8.408, 8.29, 24.564], [3.216, 8.236, 20.553], [4.908, 8.288, 24.562], [8.411, 3.037, 24.566], [4.908, 4.405, 23.094], [6.66, 5.524, 22.802], [8.409, 4.412, 23.096], [1.381, 4.098, 20.81], [3.954, 5.812, 14.985], [10.164, 6.276, 18.859], [1.411, 8.289, 24.563], [4.91, 9.659, 23.09], [6.425, 9.241, 18.882], [1.222, 10.388, 18.921], [1.411, 5.848, 24.62], [1.29, 1.47, 20.25], [6.654, 2.998, 22.615], [5.091, 9.544, 21.022], [0.724, 7.317, 14.537], [2.269, 6.543, 12.416], [10.249, 1.06, 17.971], [5.204, 4.83, 17.116], [4.812, 5.824, 18.947], [3.082, 9.229, 18.882], [9.065, 0.202, 14.263], [3.842, 9.448, 16.951], [9.944, 3.704, 18.823], [6.725, 6.307, 19.298], [4.826, 1.509, 19.692], [10.051, 3.031, 16.202], [1.306, 2.133, 16.801], [5.761, 2.163, 14.148], [3.078, 2.605, 20.372], [7.903, 5.627, 12.543], [0.61, 6.299, 13.079], [10.338, 4.661, 15.651], [4.644, 0.159, 15.575], [4.257, 2.661, 16.324], [5.945, 6.12, 15.362]]}, "structure_after_r2SCAN": {"cell_angstrom": [10.5, 10.5, 30.0], "elements": "O O Si O Si Si Si O O O O Si O O O O O O O Si O Si O Si O Si Si O O Si O Si O O O O O Si O O Si O Si Si O O Si O O O O Si Si O O O Si O Si O O O O O O O O Si O Si Si O Hf O O Hf O Hf O O Hf O Hf O O O O O Hf Hf O O Hf O O O O Hf O O Hf O O O O O O O Hf Hf O O O O Hf O Hf O Hf Hf O O Hf Hf Hf O O Hf O O Hf O Hf O O O O Hf O Hf O O O O O O O O In O O In O O O O In O In In Ge Ge O O In", "tags": "011100011011011010010101011011011011110001000101111110110001100010011101221111111222212112211211212112111122122121222221122211212222211122112121111111111111111111111", "positions_angstrom": [[1.367, 3.552, 9.406], [4.933, 7.897, 13.082], [6.776, 5.045, 9.951], [3.365, 1.855, 13.735], [2.68, 0.043, 7.611], [1.785, 3.06, 7.91], [7.221, 2.867, 6.295], [2.508, 8.367, 16.215], [7.266, 1.392, 11.06], [1.906, 1.447, 7.843], [0.94, 10.057, 15.041], [1.832, 8.711, 14.832], [5.672, 4.278, 8.998], [5.847, 8.131, 16.538], [6.865, 9.186, 11.684], [3.459, 10.0, 8.957], [9.785, 6.736, 11.95], [0.466, 3.497, 6.984], [2.461, 7.602, 8.936], [8.241, 2.624, 11.512], [6.526, 1.433, 5.893], [8.174, 9.837, 14.951], [8.234, 2.994, 7.647], [7.615, 10.321, 10.812], [9.153, 5.465, 6.917], [3.399, 7.903, 12.546], [4.59, 1.824, 14.839], [6.089, 9.77, 7.127], [0.719, 1.775, 13.73], [0.184, 0.269, 13.805], [8.081, 5.749, 9.235], [0.272, 10.287, 10.906], [9.776, 2.825, 10.998], [5.876, 3.805, 6.508], [1.118, 1.138, 10.599], [7.234, 7.28, 13.699], [6.322, 6.092, 11.072], [0.884, 2.74, 10.76], [10.291, 7.312, 8.23], [7.688, 7.738, 7.705], [4.943, 3.433, 7.818], [9.19, 10.425, 11.002], [8.811, 6.591, 8.038], [9.366, 3.856, 6.765], [3.839, 0.305, 6.463], [3.614, 8.503, 11.071], [5.399, 0.698, 6.86], [1.779, 3.314, 12.02], [7.582, 2.716, 15.815], [2.776, 8.977, 13.573], [9.091, 5.885, 16.222], [6.409, 8.54, 13.086], [7.216, 3.12, 14.313], [5.242, 8.067, 8.917], [7.514, 3.951, 10.953], [7.656, 10.221, 16.446], [3.756, 8.474, 9.489], [8.5, 3.417, 5.375], [6.584, 8.789, 8.295], [2.047, 3.681, 14.86], [6.802, 9.709, 14.117], [1.533, 9.385, 7.314], [3.312, 3.668, 7.608], [7.314, 9.8, 9.344], [7.105, 4.752, 14.13], [0.505, 9.265, 9.707], [5.182, 1.82, 8.05], [7.091, 8.92, 17.266], [8.278, 2.753, 13.119], [2.021, 2.718, 13.528], [1.046, 8.33, 8.493], [0.568, 9.91, 12.469], [8.54, 9.892, 22.843], [5.042, 0.828, 24.37], [8.717, 7.178, 20.511], [10.53, 8.024, 20.182], [1.462, 9.572, 20.671], [3.284, 4.891, 16.15], [8.15, 9.79, 20.691], [4.894, 7.236, 20.422], [10.174, 2.864, 20.321], [10.287, 5.76, 22.562], [1.535, 4.641, 22.847], [3.29, 0.504, 22.559], [3.288, 5.751, 22.552], [8.343, 7.993, 17.657], [10.29, 0.509, 22.551], [10.478, 5.028, 13.807], [10.031, 7.636, 16.712], [6.79, 7.227, 23.944], [1.538, 0.826, 24.372], [1.817, 7.029, 20.133], [6.718, 0.702, 19.873], [1.535, 3.268, 24.322], [3.092, 6.18, 17.881], [2.437, 3.629, 17.965], [5.034, 3.27, 24.325], [8.679, 2.44, 17.536], [3.287, 3.226, 22.365], [1.176, 5.561, 16.5], [5.599, 3.096, 17.945], [8.537, 6.08, 24.378], [9.096, 8.558, 15.229], [2.472, 0.748, 17.161], [0.214, 8.973, 18.368], [7.446, 3.973, 18.238], [10.288, 8.483, 22.365], [6.788, 8.481, 22.361], [6.884, 8.128, 20.344], [10.289, 7.23, 23.95], [5.039, 6.078, 24.367], [6.858, 1.51, 18.012], [10.29, 3.233, 22.364], [8.796, 4.452, 20.771], [3.29, 7.225, 23.94], [3.289, 8.477, 22.356], [10.29, 1.976, 23.945], [6.79, 0.508, 22.554], [6.79, 1.974, 23.949], [1.488, 5.337, 18.773], [8.575, 1.814, 19.83], [8.54, 0.826, 24.371], [1.539, 9.891, 22.843], [3.289, 1.974, 23.95], [8.55, 5.484, 19.129], [4.759, 4.17, 19.567], [8.538, 8.522, 24.317], [3.352, 8.448, 20.327], [5.038, 8.519, 24.314], [8.541, 3.268, 24.319], [5.038, 4.637, 22.846], [6.79, 5.756, 22.555], [8.539, 4.643, 22.849], [1.506, 4.323, 20.589], [4.047, 5.97, 14.792], [10.309, 6.504, 18.647], [1.541, 8.52, 24.316], [5.04, 9.891, 22.843], [6.489, 9.45, 18.688], [1.36, 10.609, 18.71], [1.541, 6.079, 24.373], [1.409, 1.693, 20.032], [6.784, 3.229, 22.368], [5.211, 9.778, 20.797], [0.775, 7.482, 14.553], [2.273, 6.688, 12.431], [10.37, 1.254, 17.785], [5.337, 5.013, 16.91], [4.937, 6.039, 18.723], [3.233, 9.492, 18.692], [9.115, 0.39, 14.16], [3.993, 9.677, 16.781], [10.081, 3.913, 18.59], [6.854, 6.512, 19.056], [4.933, 1.735, 19.512], [10.085, 3.186, 16.003], [1.391, 2.356, 16.63], [5.824, 2.385, 13.947], [3.194, 2.841, 20.137], [7.949, 5.813, 12.424], [0.602, 6.516, 13.047], [10.343, 4.846, 15.555], [4.81, 0.36, 15.409], [4.35, 2.863, 16.121], [6.038, 6.277, 15.234]]}, "run_times": ["melt and quench of 2 cells with the learned potential PET-MAD, 64 runs (165 atoms): 2,403 to 6,592 s each on 4 vCPUs (AMD EPYC, Intel Xeon).", "r²SCAN relaxation, 128 runs (165 atoms): 144 to 1,420 s each on 16 vCPUs (AMD EPYC, Intel Xeon).", "HSE06 single point, 4 runs (165 atoms): 436 to 690 s each on 16 vCPUs (AMD EPYC, Intel Xeon)."]}